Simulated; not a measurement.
{"formula": "LiPdGaF6", "space_group": "P-31c", "property": "band gap", "method": {"name": "HSE06, without phonons or spin–orbit coupling", "program": "dft", "known_error": "In our one test on a magnet of a 4d or 5d metal HSE06's gap was about 2 eV wider than the measured one, and in 44 magnetic insulators of 3d metals it missed by 0.7 eV on average."}, "notes": ["Excitations within a partly filled d shell can absorb light far below this gap.", "The remaining notes are on the crystal's structure and ground state.", "r²SCAN can choose the wrong magnetic order, or give one to a crystal that really has none."], "structure": {"cell": {"a": 5.056, "c": 9.228}, "sites": [["Li", "2c", "1/3", "2/3", 0.25], ["Pd", "2b", 0, 0, 0], ["Ga", "2d", "2/3", "1/3", 0.25], ["F", "12i", 0.0149, 0.3622, 0.6364]], "relaxed_in": "r²SCAN", "starting_structure": "a calculated one from the Materials Project"}, "values": {"band_gap_eV": 4.39, "gap_type": "direct", "valence_top_at": "L", "conduction_bottom_at": "L", "least_direct_gap_eV": 4.39}, "ground_state": {"method": "r²SCAN", "program": "dft", "energy_above_hull_meV_per_atom": 0, "band_gap_eV": 2.57, "magnetic_order": "antiferromagnetic"}, "notes_on_the_results": {"notes": ["The valence bands are as high at M, to within 0.01 eV."]}, "run_times": {"this_property": ["HSE06 single point with band energies (18 atoms, 48 k-points, bands at 4 k-points, spin-polarised): 39 s on 16 vCPUs (AMD EPYC)."]}}